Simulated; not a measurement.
{"formula": "Ta3SI7", "space_group": "P3m1", "property": "Bader charges", "method": {"name": "r²SCAN+rVV10, with Bader's analysis of the density", "program": "our DFT code", "known_error": "In our tests on over 100 crystals, our DFT code's and VASP's mean charges of an element differed by 0.01 e in the median, and by about 0.3 e at most, in perchlorates, where our DFT code's match a calculation with all the electrons."}, "notes": ["Sites are numbered by element in the order of the structure's list, and are given only where an element's atoms differ by 0.05 e or more.", "A Bader charge is not an oxidation state: in a salt it's usually smaller, and in an alloy it also counts how the atoms share the space.", "Our own script averages the atoms' charges, and gives any maximum of the density on a bond between two like atoms of a non-metal or metalloid to those atoms.", "The values leave out spin–orbit coupling."], "caution": "The crystal's structure or ground state is in some doubt; see the notes after the results.", "values": {"mean_charges_e": {"Ta": 1.4, "S": -0.97, "I": -0.46}, "charges_of_unlike_sites_e": {"I1": -0.52, "I2": -0.5, "I3": -0.4}, "mean_basin_volumes_Å3": {"Ta": 15.3, "S": 26.1, "I": 37.7}}, "structure": {"cell": {"a": 7.567, "c": 6.769}, "sites": [["Ta", "3d", 0.1283, 0.8717, 0], ["S", "1a", 0, 0, 0.2545], ["I", "1b", "1/3", "2/3", 0.7878], ["I", "3d", 0.5022, 0.4978, 0.2289], ["I", "3d", 0.8312, 0.1688, 0.7255]], "relaxed_in": "r²SCAN+rVV10", "starting_structure": "a calculated one, made by putting other elements into a structure from the Materials Project or the Crystallography Open Database and relaxing it with the learned potential PET-OMat"}, "ground_state": {"method": "r²SCAN+rVV10", "program": "our DFT code", "energy_above_hull_meV_per_atom": 0, "magnetic_order": "none"}, "notes_on_the_results": {"notes": ["The remaining notes are on the crystal's structure and ground state.", "At its size, the gap in r²SCAN+rVV10 is typically 20 to 40% too narrow, by our tests, and can be under half the real one."]}, "run_times": {"this_property": ["Our DFT code, r²SCAN+rVV10 single point with Bader charges (11 atoms, 150 k-points): 75 s on 4 vCPUs (Intel Xeon)."]}}